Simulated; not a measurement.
{"material": "amorphous Zr₀.₆Ca₀.₄O₁.₆ on GaN", "family": "amorphous insulators on GaN and silicon carbide", "design": {"channel": "GaN", "host": "Zr", "guest": "Ca", "share": 0.4, "nitrogen": 0}, "what": "one periodic stack of amorphous Zr₀.₆Ca₀.₄O₁.₆ and GaN(0001), with two interfaces", "formula": "Ca17Ga120Zr25H18N120O76", "method": "Quenched from the melt with the learned potential PET-MAD, and partly relaxed in r²SCAN with the channel's inner planes held. The barriers use this stack's line-up, HSE06 edges for the channel, and dielectric-dependent PBE0 edges for the vibrating glass. The channel is two mirrored halves, whose backs are capped with hydrogen and face each other across a gap.", "check_against_measurements": {"summary": "Barriers for holes were compared with 18 photoemission values from three groups, mostly of simple oxides on GaN. A change of insulator within one group's values was 0.63 eV off, against 1.03 eV for predicting no change, but among the metal oxides alone it was hardly better than predicting no change. Barriers for electrons failed the same check (1.6 eV off, no better than no change), and oxynitrides, the interface's own dipole and the other properties are unchecked.", "properties": {"barrier for holes": {"bar": "missed, with an error in a change of 0.63 eV, where 0.5 was allowed and predicting no change gives 1.03", "least_change_taken_as_resolved": "0.65 eV"}}, "failed": {"barrier for electrons": "an error in a change of 1.63 eV, against a bar of 0.50 and 1.60 for predicting no change"}}, "known_limit": "Against 12 measured cases on GaN and SiC, ten of this method's conduction edges were within about 0.8 eV, as often high as low. MgO's was about 3 eV too low, and that of an oxide of Al and Ti 1.5 eV too high. So a change in the barrier for electrons between insulators was no better than predicting none.", "caveats": ["By our own rule, a cell is partly crystallised if its cations' strongest Bragg peak is over half a perfect crystal's. Glassy ones have 0.15 to 0.4 of it, and some lie between.", "The hybrid's gaps of these glasses can miss those of real films by about 2 eV either way. Silica's is 9.9 eV against a measured 8.9 (Afanas'ev and Stesmans, 2000), and MgO's barriers on GaN are 2.3 eV for holes and 0.1 for electrons, against a measured 1.2 and 2.8 (Supardan and colleagues, 2019)."], "against_photoemission": "This very pair wasn't compared. In the check's ZrO₂ on GaN, the insulator's conduction edge over the channel's valence edge is 0.32 eV below one group's measured value, and the barrier for holes is 0.75 eV above one group's measured value. This design may miss by another amount.", "quench_ps": 13.8, "partly_crystallised": false, "strongest_bragg_peak_of_the_cations": 0.22, "barriers_ev": {"electrons": 1.513, "holes": 1.127}, "r2scan_gap_at_one_k_point_ev": 1.938, "largest_force_left_ev_angstrom": 0.062, "structure_from_learned_potential": {"lattice_angstrom": [[9.567, 5.524, 0.0], [-9.567, 5.524, 0.0], [0.0, 0.0, 47.273]], "sites_fractional": [["Ga", 0.006, 0.4985, 0.591], ["Ga", 0.1762, 0.8369, 0.5908], ["Ga", 0.0108, 0.0005, 0.595], ["Ga", 0.1765, 0.333, 0.5947], ["Ga", 0.3508, 0.6685, 0.5914], ["Ga", 0.3428, 0.1679, 0.5926], ["Ga", 0.508, 0.5007, 0.593], ["Ga", 0.6764, 0.8356, 0.5943], ["Ga", 0.5128, 0.0037, 0.5926], ["Ga", 0.6755, 0.3368, 0.5923], ["Ga", 0.8421, 0.6688, 0.5939], ["Ga", 0.8443, 0.1707, 0.5944], ["N", 0.178, 0.6675, 0.5803], ["N", 0.3456, 0.0036, 0.5793], ["N", 0.1739, 0.1659, 0.5802], ["N", 0.3398, 0.4968, 0.5795], ["N", 0.5126, 0.8371, 0.579], ["N", 0.5076, 0.335, 0.5797], ["N", 0.6735, 0.6683, 0.5804], ["N", 0.8434, 0.0025, 0.5815], ["N", 0.6792, 0.1718, 0.5795], ["N", 0.8418, 0.5046, 0.579], ["N", 0.0078, 0.8357, 0.5795], ["N", 0.0103, 0.3325, 0.5798], ["Ga", 0.1682, 0.6667, 0.5384], ["Ga", 0.3354, 0.0011, 0.5382], ["Ga", 0.167, 0.1663, 0.5389], ["Ga", 0.3335, 0.4986, 0.5384], ["Ga", 0.502, 0.8342, 0.5382], ["Ga", 0.5008, 0.3336, 0.5384], ["Ga", 0.6675, 0.6671, 0.5389], ["Ga", 0.8346, 0.0004, 0.5394], ["Ga", 0.6687, 0.1675, 0.5385], ["Ga", 0.8341, 0.501, 0.5382], ["Ga", 0.0003, 0.8339, 0.5385], ["Ga", 0.0011, 0.3322, 0.5386], ["N", 0.0, 0.5, 0.525], ["N", 0.1667, 0.8333, 0.525], ["N", 0.0, 0.0, 0.525], ["N", 0.1667, 0.3333, 0.525], ["N", 0.3333, 0.6667, 0.525], ["N", 0.3333, 0.1667, 0.525], ["N", 0.5, 0.5, 0.525], ["N", 0.6667, 0.8333, 0.525], ["N", 0.5, 0.0, 0.525], ["N", 0.6667, 0.3333, 0.525], ["N", 0.8333, 0.6667, 0.525], ["N", 0.8333, 0.1667, 0.525], ["Ga", 0.0, 0.5, 0.4836], ["Ga", 0.1667, 0.8333, 0.4836], ["Ga", 0.0, 0.0, 0.4836], ["Ga", 0.1667, 0.3333, 0.4836], ["Ga", 0.3333, 0.6667, 0.4836], ["Ga", 0.3333, 0.1667, 0.4836], ["Ga", 0.5, 0.5, 0.4836], ["Ga", 0.6667, 0.8333, 0.4836], ["Ga", 0.5, 0.0, 0.4836], ["Ga", 0.6667, 0.3333, 0.4836], ["Ga", 0.8333, 0.6667, 0.4836], ["Ga", 0.8333, 0.1667, 0.4836], ["N", 0.1667, 0.6667, 0.4701], ["N", 0.3333, 1.0, 0.4701], ["N", 0.1667, 0.1667, 0.4701], ["N", 0.3333, 0.5, 0.4701], ["N", 0.5, 0.8333, 0.4701], ["N", 0.5, 0.3333, 0.4701], ["N", 0.6667, 0.6667, 0.4701], ["N", 0.8333, 1.0, 0.4701], ["N", 0.6667, 0.1667, 0.4701], ["N", 0.8333, 0.5, 0.4701], ["N", 0.0, 0.8333, 0.4701], ["N", 1.0, 0.3333, 0.4701], ["Ga", 0.1667, 0.6667, 0.4287], ["Ga", 0.3333, 1.0, 0.4287], ["Ga", 0.1667, 0.1667, 0.4287], ["Ga", 0.3333, 0.5, 0.4287], ["Ga", 0.5, 0.8333, 0.4287], ["Ga", 0.5, 0.3333, 0.4287], ["Ga", 0.6667, 0.6667, 0.4287], ["Ga", 0.8333, 1.0, 0.4287], ["Ga", 0.6667, 0.1667, 0.4287], ["Ga", 0.8333, 0.5, 0.4287], ["Ga", 0.0, 0.8333, 0.4287], ["Ga", 1.0, 0.3333, 0.4287], ["N", 0.0, 0.5, 0.4152], ["N", 0.1667, 0.8333, 0.4152], ["N", 0.0, 0.0, 0.4152], ["N", 0.1667, 0.3333, 0.4152], ["N", 0.3333, 0.6667, 0.4152], ["N", 0.3333, 0.1667, 0.4152], ["N", 0.5, 0.5, 0.4152], ["N", 0.6667, 0.8333, 0.4152], ["N", 0.5, 0.0, 0.4152], ["N", 0.6667, 0.3333, 0.4152], ["N", 0.8333, 0.6667, 0.4152], ["N", 0.8333, 0.1667, 0.4152], ["Ga", 0.0, 0.5, 0.3738], ["Ga", 0.1667, 0.8333, 0.3738], ["Ga", 0.0, 0.0, 0.3738], ["Ga", 0.1667, 0.3333, 0.3738], ["Ga", 0.3333, 0.6667, 0.3738], ["Ga", 0.3333, 0.1667, 0.3738], ["Ga", 0.5, 0.5, 0.3738], ["Ga", 0.6667, 0.8333, 0.3738], ["Ga", 0.5, 0.0, 0.3738], ["Ga", 0.6667, 0.3333, 0.3738], ["Ga", 0.8333, 0.6667, 0.3738], ["Ga", 0.8333, 0.1667, 0.3738], ["N", 0.1667, 0.6667, 0.3602], ["N", 0.3333, 1.0, 0.3602], ["N", 0.1667, 0.1667, 0.3602], ["N", 0.3333, 0.5, 0.3602], ["N", 0.5, 0.8333, 0.3602], ["N", 0.5, 0.3333, 0.3602], ["N", 0.6667, 0.6667, 0.3602], ["N", 0.8333, 1.0, 0.3602], ["N", 0.6667, 0.1667, 0.3602], ["N", 0.8333, 0.5, 0.3602], ["N", 0.0, 0.8333, 0.3602], ["N", 1.0, 0.3333, 0.3602], ["H", 0.3333, 1.0, 0.3386], ["H", 0.1667, 0.1667, 0.3386], ["H", 0.3333, 0.5, 0.3386], ["H", 0.5, 0.8333, 0.3386], ["H", 0.6667, 0.6667, 0.3386], ["H", 0.6667, 0.1667, 0.3386], ["H", 0.8333, 0.5, 0.3386], ["H", 0.0, 0.8333, 0.3386], ["H", 1.0, 0.3333, 0.3386], ["Ga", 0.9928, 0.5007, 0.9976], ["Ga", 0.1616, 0.8326, 0.9976], ["Ga", 0.9999, 0.0032, 0.9988], ["Ga", 0.1635, 0.3386, 0.0085], ["Ga", 0.3316, 0.673, 0.9991], ["Ga", 0.3302, 0.1702, 0.9989], ["Ga", 0.4852, 0.4938, 0.0015], ["Ga", 0.6612, 0.8338, 0.0001], ["Ga", 0.4987, 0.0117, 0.9997], ["Ga", 0.6614, 0.34, 0.0007], ["Ga", 0.8275, 0.6723, 0.999], ["Ga", 0.8301, 0.162, 0.9966], ["N", 0.1611, 0.6667, 0.0121], ["N", 0.3274, 0.0013, 0.0125], ["N", 0.1649, 0.1707, 0.0138], ["N", 0.3263, 0.508, 0.0158], ["N", 0.4974, 0.8416, 0.0131], ["N", 0.4919, 0.3315, 0.015], ["N", 0.6558, 0.6645, 0.0135], ["N", 0.8314, 0.9984, 0.0129], ["N", 0.6693, 0.1732, 0.0125], ["N", 0.8308, 0.5053, 0.0131], ["N", 0.9987, 0.8366, 0.0128], ["N", 0.9923, 0.333, 0.0128], ["Ga", 0.1658, 0.6668, 0.0538], ["Ga", 0.3323, 0.9996, 0.0542], ["Ga", 0.1668, 0.165, 0.0556], ["Ga", 0.3346, 0.503, 0.0566], ["Ga", 0.4999, 0.8346, 0.0545], ["Ga", 0.499, 0.3327, 0.0554], ["Ga", 0.666, 0.6667, 0.0546], ["Ga", 0.8333, 0.9999, 0.0543], ["Ga", 0.6673, 0.1675, 0.0542], ["Ga", 0.8333, 0.5013, 0.0543], ["Ga", 0.0001, 0.8334, 0.0542], ["Ga", 0.9961, 0.3333, 0.0551], ["N", 0.0, 0.5, 0.0685], ["N", 0.1667, 0.8333, 0.0685], ["N", 0.0, 0.0, 0.0685], ["N", 0.1667, 0.3333, 0.0685], ["N", 0.3333, 0.6667, 0.0685], ["N", 0.3333, 0.1667, 0.0685], ["N", 0.5, 0.5, 0.0685], ["N", 0.6667, 0.8333, 0.0685], ["N", 0.5, 0.0, 0.0685], ["N", 0.6667, 0.3333, 0.0685], ["N", 0.8333, 0.6667, 0.0685], ["N", 0.8333, 0.1667, 0.0685], ["Ga", 0.0, 0.5, 0.1099], ["Ga", 0.1667, 0.8333, 0.1099], ["Ga", 0.0, 0.0, 0.1099], ["Ga", 0.1667, 0.3333, 0.1099], ["Ga", 0.3333, 0.6667, 0.1099], ["Ga", 0.3333, 0.1667, 0.1099], ["Ga", 0.5, 0.5, 0.1099], ["Ga", 0.6667, 0.8333, 0.1099], ["Ga", 0.5, 0.0, 0.1099], ["Ga", 0.6667, 0.3333, 0.1099], ["Ga", 0.8333, 0.6667, 0.1099], ["Ga", 0.8333, 0.1667, 0.1099], ["N", 0.1667, 0.6667, 0.1234], ["N", 0.3333, 1.0, 0.1234], ["N", 0.1667, 0.1667, 0.1234], ["N", 0.3333, 0.5, 0.1234], ["N", 0.5, 0.8333, 0.1234], ["N", 0.5, 0.3333, 0.1234], ["N", 0.6667, 0.6667, 0.1234], ["N", 0.8333, 1.0, 0.1234], ["N", 0.6667, 0.1667, 0.1234], ["N", 0.8333, 0.5, 0.1234], ["N", 0.0, 0.8333, 0.1234], ["N", 1.0, 0.3333, 0.1234], ["Ga", 0.1667, 0.6667, 0.1648], ["Ga", 0.3333, 1.0, 0.1648], ["Ga", 0.1667, 0.1667, 0.1648], ["Ga", 0.3333, 0.5, 0.1648], ["Ga", 0.5, 0.8333, 0.1648], ["Ga", 0.5, 0.3333, 0.1648], ["Ga", 0.6667, 0.6667, 0.1648], ["Ga", 0.8333, 1.0, 0.1648], ["Ga", 0.6667, 0.1667, 0.1648], ["Ga", 0.8333, 0.5, 0.1648], ["Ga", 0.0, 0.8333, 0.1648], ["Ga", 1.0, 0.3333, 0.1648], ["N", 0.0, 0.5, 0.1784], ["N", 0.1667, 0.8333, 0.1784], ["N", 0.0, 0.0, 0.1784], ["N", 0.1667, 0.3333, 0.1784], ["N", 0.3333, 0.6667, 0.1784], ["N", 0.3333, 0.1667, 0.1784], ["N", 0.5, 0.5, 0.1784], ["N", 0.6667, 0.8333, 0.1784], ["N", 0.5, 0.0, 0.1784], ["N", 0.6667, 0.3333, 0.1784], ["N", 0.8333, 0.6667, 0.1784], ["N", 0.8333, 0.1667, 0.1784], ["Ga", 0.0, 0.5, 0.2198], ["Ga", 0.1667, 0.8333, 0.2198], ["Ga", 0.0, 0.0, 0.2198], ["Ga", 0.1667, 0.3333, 0.2198], ["Ga", 0.3333, 0.6667, 0.2198], ["Ga", 0.3333, 0.1667, 0.2198], ["Ga", 0.5, 0.5, 0.2198], ["Ga", 0.6667, 0.8333, 0.2198], ["Ga", 0.5, 0.0, 0.2198], ["Ga", 0.6667, 0.3333, 0.2198], ["Ga", 0.8333, 0.6667, 0.2198], ["Ga", 0.8333, 0.1667, 0.2198], ["N", 0.1667, 0.6667, 0.2333], ["N", 0.3333, 1.0, 0.2333], ["N", 0.1667, 0.1667, 0.2333], ["N", 0.3333, 0.5, 0.2333], ["N", 0.5, 0.8333, 0.2333], ["N", 0.5, 0.3333, 0.2333], ["N", 0.6667, 0.6667, 0.2333], ["N", 0.8333, 1.0, 0.2333], ["N", 0.6667, 0.1667, 0.2333], ["N", 0.8333, 0.5, 0.2333], ["N", 0.0, 0.8333, 0.2333], ["N", 1.0, 0.3333, 0.2333], ["H", 0.3333, 1.0, 0.2549], ["H", 0.1667, 0.1667, 0.2549], ["H", 0.3333, 0.5, 0.2549], ["H", 0.5, 0.8333, 0.2549], ["H", 0.6667, 0.6667, 0.2549], ["H", 0.6667, 0.1667, 0.2549], ["H", 0.8333, 0.5, 0.2549], ["H", 0.0, 0.8333, 0.2549], ["H", 1.0, 0.3333, 0.2549], ["O", 0.6857, 0.2424, 0.8111], ["Zr", 0.5226, 0.667, 0.6584], ["Zr", 0.669, 0.4313, 0.819], ["Zr", 0.5465, 0.1802, 0.7057], ["Zr", 0.0413, 0.1882, 0.6626], ["O", 0.6944, 0.838, 0.6347], ["O", 0.5612, 0.0372, 0.8558], ["O", 0.4814, 0.6497, 0.874], ["O", 0.1384, 0.1741, 0.8993], ["O", 0.0322, 0.7879, 0.849], ["O", 0.1894, 0.314, 0.6337], ["Zr", 0.6833, 0.0135, 0.6584], ["O", 0.8432, 0.1401, 0.9589], ["O", 0.0867, 0.6965, 0.7957], ["Zr", 0.3439, 0.3896, 0.7861], ["Ca", 0.1607, 0.639, 0.9297], ["Ca", 0.9344, 0.3096, 0.8215], ["O", 0.3771, 0.4978, 0.6821], ["O", 0.869, 0.1829, 0.635], ["Zr", 0.2556, 0.4963, 0.7173], ["O", 0.8295, 0.079, 0.8055], ["O", 0.4576, 0.354, 0.9092], ["O", 0.8586, 0.0056, 0.6787], ["O", 0.6879, 0.2807, 0.9134], ["O", 0.5312, 0.8338, 0.6794], ["Ca", 0.3046, 0.7455, 0.7784], ["O", 0.896, 0.5129, 0.6874], ["O", 0.3085, 0.3854, 0.8607], ["O", 0.3181, 0.1621, 0.9595], ["O", 0.6972, 0.6964, 0.6849], ["O", 0.9081, 0.237, 0.8694], ["Zr", 0.4931, 0.8477, 0.8742], ["O", 0.5608, 0.0119, 0.6297], ["Ca", 0.5422, 0.1807, 0.7706], ["O", 0.5812, 0.0114, 0.7215], ["O", 0.2235, 0.6644, 0.6908], ["O", 0.0491, 0.8571, 0.6833], ["O", 0.8777, 0.4761, 0.8349], ["Zr", 0.4977, 0.8733, 0.9405], ["O", 0.8156, 0.848, 0.774], ["Ca", 0.601, 0.6228, 0.9436], ["O", 0.6307, 0.3554, 0.9632], ["Zr", 0.8422, 0.3727, 0.6549], ["Ca", 0.713, 0.2614, 0.8684], ["Ca", 0.1833, 0.0082, 0.7263], ["O", 0.2205, 0.8177, 0.7342], ["O", 0.3156, 0.4019, 0.7438], ["O", 0.9718, 0.6011, 0.8972], ["Zr", 0.9498, 0.7513, 0.7756], ["O", 0.3073, 0.5535, 0.7948], ["O", 0.9776, 0.4874, 0.9589], ["Zr", 0.1549, 0.9791, 0.9347], ["Zr", 0.505, 0.2181, 0.9334], ["O", 0.1473, 0.2374, 0.794], ["O", 0.9115, 0.1058, 0.7423], ["O", 0.8551, 0.6928, 0.6321], ["Ca", 0.8131, 0.5195, 0.937], ["O", 0.5629, 0.8232, 0.8306], ["O", 0.133, 0.4197, 0.9148], ["O", 0.3485, 0.1687, 0.6323], ["O", 0.2971, 0.7338, 0.8452], ["Ca", 0.6887, 0.7321, 0.8147], ["Zr", 0.8713, 0.8229, 0.6612], ["Ca", 0.8837, 0.2789, 0.723], ["Zr", 0.3851, 0.3335, 0.6595], ["O", 0.3965, 0.6925, 0.7331], ["O", 0.3633, 0.9905, 0.6833], ["O", 0.9829, 0.8801, 0.9083], ["O", 0.0065, 0.4835, 0.6298], ["O", 0.0277, 0.0004, 0.6352], ["O", 0.5533, 0.3366, 0.8549], ["Zr", 0.9675, 0.0626, 0.7784], ["Zr", 0.3447, 0.5727, 0.838], ["O", 0.1598, 0.8319, 0.9577], ["O", 0.3865, 0.6709, 0.6298], ["O", 0.0815, 0.9632, 0.7689], ["O", 0.7295, 0.6155, 0.8504], ["O", 0.6947, 0.3146, 0.7317], ["O", 0.5049, 0.0394, 0.9593], ["Zr", 0.624, 0.0188, 0.8162], ["O", 0.4932, 0.5209, 0.8204], ["O", 0.8092, 0.6858, 0.9613], ["O", 0.7755, 0.5997, 0.7929], ["O", 0.421, 0.4674, 0.9655], ["Ca", 0.7095, 0.5171, 0.7125], ["O", 0.6972, 0.3529, 0.6306], ["Zr", 0.0567, 0.6415, 0.7153], ["O", 0.1954, 0.8499, 0.6296], ["Ca", 0.3173, 0.1812, 0.8745], ["O", 0.3622, 0.8055, 0.907], ["O", 0.4029, 0.136, 0.7335], ["O", 0.5344, 0.3363, 0.6837], ["Ca", 0.26, 0.3202, 0.9376], ["O", 0.4983, 0.3365, 0.7891], ["Ca", 0.1965, 0.6621, 0.6459], ["Zr", 0.0785, 0.6457, 0.8376], ["O", 0.0673, 0.3328, 0.6903], ["O", 0.6425, 0.8321, 0.9606], ["O", 0.3334, 0.0603, 0.9104], ["Ca", 0.8952, 0.3018, 0.9291], ["O", 0.036, 0.0281, 0.9604], ["O", 0.914, 0.6764, 0.7365], ["O", 0.1294, 0.4677, 0.8444], ["O", 0.0788, 0.4975, 0.7354], ["Ca", 0.8432, 0.9612, 0.9338], ["Zr", 0.8976, 0.7142, 0.8823], ["Zr", 0.5468, 0.5019, 0.875], ["O", 0.7036, 0.606, 0.9041], ["Ca", 0.7238, 0.9056, 0.7275], ["O", 0.5058, 0.4983, 0.6328], ["Zr", 0.1098, 0.32, 0.8794], ["Zr", 0.3935, 0.8478, 0.7109], ["O", 0.2062, 0.1635, 0.6793], ["Zr", 0.2167, 0.9917, 0.6575], ["O", 0.3463, 0.6994, 0.9603], ["O", 0.7309, 0.1959, 0.6801], ["O", 0.6343, 0.9143, 0.9067], ["O", 0.4923, 0.9627, 0.7851]]}, "structure_after_r2scan": {"lattice_angstrom": [[9.567, 5.524, 0.0], [-9.567, 5.524, 0.0], [0.0, 0.0, 47.273]], "sites_fractional": [["Ga", 0.0025, 0.4953, 0.5916], ["Ga", 0.1728, 0.8344, 0.5911], ["Ga", 0.0078, 0.9982, 0.595], ["Ga", 0.1738, 0.3306, 0.5949], ["Ga", 0.3474, 0.6664, 0.5923], ["Ga", 0.3398, 0.165, 0.5929], ["Ga", 0.5055, 0.4985, 0.5935], ["Ga", 0.6731, 0.8322, 0.5942], ["Ga", 0.5092, 0.001, 0.5928], ["Ga", 0.6726, 0.3343, 0.5928], ["Ga", 0.8393, 0.6664, 0.5941], ["Ga", 0.8414, 0.1682, 0.5943], ["N", 0.1748, 0.6648, 0.5807], ["N", 0.3424, 0.0009, 0.5794], ["N", 0.1717, 0.1639, 0.5803], ["N", 0.3378, 0.4955, 0.5798], ["N", 0.5095, 0.8342, 0.5793], ["N", 0.505, 0.3327, 0.58], ["N", 0.671, 0.6657, 0.5804], ["N", 0.8403, 0.9999, 0.5815], ["N", 0.6764, 0.1692, 0.5797], ["N", 0.8389, 0.5018, 0.5793], ["N", 0.0049, 0.8335, 0.5796], ["N", 0.0078, 0.3303, 0.5799], ["Ga", 0.1679, 0.6663, 0.5387], ["Ga", 0.3351, 0.0008, 0.5383], ["Ga", 0.1668, 0.1662, 0.539], ["Ga", 0.3334, 0.4986, 0.5387], ["Ga", 0.5016, 0.8338, 0.5384], ["Ga", 0.5006, 0.3334, 0.5386], ["Ga", 0.6671, 0.6667, 0.5389], ["Ga", 0.8343, 0.0001, 0.5394], ["Ga", 0.6683, 0.1673, 0.5386], ["Ga", 0.8337, 0.5007, 0.5384], ["Ga", 0.9998, 0.8336, 0.5386], ["Ga", 0.001, 0.3321, 0.5387], ["N", 0.0, 0.5, 0.525], ["N", 0.1667, 0.8333, 0.525], ["N", 0.0, 0.0, 0.525], ["N", 0.1667, 0.3333, 0.525], ["N", 0.3333, 0.6667, 0.525], ["N", 0.3333, 0.1667, 0.525], ["N", 0.5, 0.5, 0.525], ["N", 0.6667, 0.8333, 0.525], ["N", 0.5, 0.0, 0.525], ["N", 0.6667, 0.3333, 0.525], ["N", 0.8333, 0.6667, 0.525], ["N", 0.8333, 0.1667, 0.525], ["Ga", 0.0, 0.5, 0.4836], ["Ga", 0.1667, 0.8333, 0.4836], ["Ga", 0.0, 0.0, 0.4836], ["Ga", 0.1667, 0.3333, 0.4836], ["Ga", 0.3333, 0.6667, 0.4836], ["Ga", 0.3333, 0.1667, 0.4836], ["Ga", 0.5, 0.5, 0.4836], ["Ga", 0.6667, 0.8333, 0.4836], ["Ga", 0.5, 0.0, 0.4836], ["Ga", 0.6667, 0.3333, 0.4836], ["Ga", 0.8333, 0.6667, 0.4836], ["Ga", 0.8333, 0.1667, 0.4836], ["N", 0.1667, 0.6667, 0.4701], ["N", 0.3333, 1.0, 0.4701], ["N", 0.1667, 0.1667, 0.4701], ["N", 0.3333, 0.5, 0.4701], ["N", 0.5, 0.8333, 0.4701], ["N", 0.5, 0.3333, 0.4701], ["N", 0.6667, 0.6667, 0.4701], ["N", 0.8333, 1.0, 0.4701], ["N", 0.6667, 0.1667, 0.4701], ["N", 0.8333, 0.5, 0.4701], ["N", 0.0, 0.8333, 0.4701], ["N", 1.0, 0.3333, 0.4701], ["Ga", 0.1667, 0.6667, 0.4287], ["Ga", 0.3333, 1.0, 0.4287], ["Ga", 0.1667, 0.1667, 0.4287], ["Ga", 0.3333, 0.5, 0.4287], ["Ga", 0.5, 0.8333, 0.4287], ["Ga", 0.5, 0.3333, 0.4287], ["Ga", 0.6667, 0.6667, 0.4287], ["Ga", 0.8333, 1.0, 0.4287], ["Ga", 0.6667, 0.1667, 0.4287], ["Ga", 0.8333, 0.5, 0.4287], ["Ga", 0.0, 0.8333, 0.4287], ["Ga", 1.0, 0.3333, 0.4287], ["N", 0.0, 0.5, 0.4152], ["N", 0.1667, 0.8333, 0.4152], ["N", 0.0, 0.0, 0.4152], ["N", 0.1667, 0.3333, 0.4152], ["N", 0.3333, 0.6667, 0.4152], ["N", 0.3333, 0.1667, 0.4152], ["N", 0.5, 0.5, 0.4152], ["N", 0.6667, 0.8333, 0.4152], ["N", 0.5, 0.0, 0.4152], ["N", 0.6667, 0.3333, 0.4152], ["N", 0.8333, 0.6667, 0.4152], ["N", 0.8333, 0.1667, 0.4152], ["Ga", 0.0, 0.5, 0.3738], ["Ga", 0.1667, 0.8333, 0.3738], ["Ga", 0.0, 0.0, 0.3738], ["Ga", 0.1667, 0.3333, 0.3738], ["Ga", 0.3333, 0.6667, 0.3738], ["Ga", 0.3333, 0.1667, 0.3738], ["Ga", 0.5, 0.5, 0.3738], ["Ga", 0.6667, 0.8333, 0.3738], ["Ga", 0.5, 0.0, 0.3738], ["Ga", 0.6667, 0.3333, 0.3738], ["Ga", 0.8333, 0.6667, 0.3738], ["Ga", 0.8333, 0.1667, 0.3738], ["N", 0.1667, 0.6667, 0.3602], ["N", 0.3333, 1.0, 0.3602], ["N", 0.1667, 0.1667, 0.3602], ["N", 0.3333, 0.5, 0.3602], ["N", 0.5, 0.8333, 0.3602], ["N", 0.5, 0.3333, 0.3602], ["N", 0.6667, 0.6667, 0.3602], ["N", 0.8333, 1.0, 0.3602], ["N", 0.6667, 0.1667, 0.3602], ["N", 0.8333, 0.5, 0.3602], ["N", 0.0, 0.8333, 0.3602], ["N", 1.0, 0.3333, 0.3602], ["H", 0.3333, 1.0, 0.3386], ["H", 0.1667, 0.1667, 0.3386], ["H", 0.3333, 0.5, 0.3386], ["H", 0.5, 0.8333, 0.3386], ["H", 0.6667, 0.6667, 0.3386], ["H", 0.6667, 0.1667, 0.3386], ["H", 0.8333, 0.5, 0.3386], ["H", 0.0, 0.8333, 0.3386], ["H", 1.0, 0.3333, 0.3386], ["Ga", 0.9901, 0.4995, 0.9981], ["Ga", 0.1588, 0.8313, 0.9977], ["Ga", 0.9957, 0.9999, 0.9993], ["Ga", 0.161, 0.336, 0.0086], ["Ga", 0.3287, 0.6704, 0.9997], ["Ga", 0.3276, 0.1678, 0.9991], ["Ga", 0.4887, 0.4957, 0.0003], ["Ga", 0.6595, 0.8342, 0.0006], ["Ga", 0.4962, 0.0083, 0.0], ["Ga", 0.658, 0.3354, 0.0014], ["Ga", 0.8234, 0.6704, 0.9992], ["Ga", 0.8291, 0.1623, 0.9968], ["N", 0.1591, 0.6657, 0.0124], ["N", 0.3255, 0.9997, 0.0127], ["N", 0.1619, 0.168, 0.0139], ["N", 0.3262, 0.505, 0.0151], ["N", 0.494, 0.839, 0.0135], ["N", 0.4893, 0.3311, 0.0149], ["N", 0.6545, 0.6655, 0.0141], ["N", 0.8298, 0.9989, 0.0133], ["N", 0.6667, 0.1697, 0.0128], ["N", 0.8271, 0.503, 0.0133], ["N", 0.9958, 0.8339, 0.0131], ["N", 0.9912, 0.3325, 0.0131], ["Ga", 0.1655, 0.6668, 0.0539], ["Ga", 0.332, 0.9993, 0.0542], ["Ga", 0.1665, 0.1647, 0.0555], ["Ga", 0.335, 0.5029, 0.056], ["Ga", 0.4995, 0.8345, 0.0546], ["Ga", 0.4985, 0.333, 0.0552], ["Ga", 0.6656, 0.6667, 0.0547], ["Ga", 0.8331, 1.0, 0.0543], ["Ga", 0.667, 0.1668, 0.0542], ["Ga", 0.8327, 0.5011, 0.0543], ["Ga", 0.9996, 0.8329, 0.0541], ["Ga", 0.9958, 0.3332, 0.0551], ["N", 0.0, 0.5, 0.0685], ["N", 0.1667, 0.8333, 0.0685], ["N", 0.0, 0.0, 0.0685], ["N", 0.1667, 0.3333, 0.0685], ["N", 0.3333, 0.6667, 0.0685], ["N", 0.3333, 0.1667, 0.0685], ["N", 0.5, 0.5, 0.0685], ["N", 0.6667, 0.8333, 0.0685], ["N", 0.5, 0.0, 0.0685], ["N", 0.6667, 0.3333, 0.0685], ["N", 0.8333, 0.6667, 0.0685], ["N", 0.8333, 0.1667, 0.0685], ["Ga", 0.0, 0.5, 0.1099], ["Ga", 0.1667, 0.8333, 0.1099], ["Ga", 0.0, 0.0, 0.1099], ["Ga", 0.1667, 0.3333, 0.1099], ["Ga", 0.3333, 0.6667, 0.1099], ["Ga", 0.3333, 0.1667, 0.1099], ["Ga", 0.5, 0.5, 0.1099], ["Ga", 0.6667, 0.8333, 0.1099], ["Ga", 0.5, 0.0, 0.1099], ["Ga", 0.6667, 0.3333, 0.1099], ["Ga", 0.8333, 0.6667, 0.1099], ["Ga", 0.8333, 0.1667, 0.1099], ["N", 0.1667, 0.6667, 0.1234], ["N", 0.3333, 1.0, 0.1234], ["N", 0.1667, 0.1667, 0.1234], ["N", 0.3333, 0.5, 0.1234], ["N", 0.5, 0.8333, 0.1234], ["N", 0.5, 0.3333, 0.1234], ["N", 0.6667, 0.6667, 0.1234], ["N", 0.8333, 1.0, 0.1234], ["N", 0.6667, 0.1667, 0.1234], ["N", 0.8333, 0.5, 0.1234], ["N", 0.0, 0.8333, 0.1234], ["N", 1.0, 0.3333, 0.1234], ["Ga", 0.1667, 0.6667, 0.1648], ["Ga", 0.3333, 1.0, 0.1648], ["Ga", 0.1667, 0.1667, 0.1648], ["Ga", 0.3333, 0.5, 0.1648], ["Ga", 0.5, 0.8333, 0.1648], ["Ga", 0.5, 0.3333, 0.1648], ["Ga", 0.6667, 0.6667, 0.1648], ["Ga", 0.8333, 1.0, 0.1648], ["Ga", 0.6667, 0.1667, 0.1648], ["Ga", 0.8333, 0.5, 0.1648], ["Ga", 0.0, 0.8333, 0.1648], ["Ga", 1.0, 0.3333, 0.1648], ["N", 0.0, 0.5, 0.1784], ["N", 0.1667, 0.8333, 0.1784], ["N", 0.0, 0.0, 0.1784], ["N", 0.1667, 0.3333, 0.1784], ["N", 0.3333, 0.6667, 0.1784], ["N", 0.3333, 0.1667, 0.1784], ["N", 0.5, 0.5, 0.1784], ["N", 0.6667, 0.8333, 0.1784], ["N", 0.5, 0.0, 0.1784], ["N", 0.6667, 0.3333, 0.1784], ["N", 0.8333, 0.6667, 0.1784], ["N", 0.8333, 0.1667, 0.1784], ["Ga", 0.0, 0.5, 0.2198], ["Ga", 0.1667, 0.8333, 0.2198], ["Ga", 0.0, 0.0, 0.2198], ["Ga", 0.1667, 0.3333, 0.2198], ["Ga", 0.3333, 0.6667, 0.2198], ["Ga", 0.3333, 0.1667, 0.2198], ["Ga", 0.5, 0.5, 0.2198], ["Ga", 0.6667, 0.8333, 0.2198], ["Ga", 0.5, 0.0, 0.2198], ["Ga", 0.6667, 0.3333, 0.2198], ["Ga", 0.8333, 0.6667, 0.2198], ["Ga", 0.8333, 0.1667, 0.2198], ["N", 0.1667, 0.6667, 0.2333], ["N", 0.3333, 1.0, 0.2333], ["N", 0.1667, 0.1667, 0.2333], ["N", 0.3333, 0.5, 0.2333], ["N", 0.5, 0.8333, 0.2333], ["N", 0.5, 0.3333, 0.2333], ["N", 0.6667, 0.6667, 0.2333], ["N", 0.8333, 1.0, 0.2333], ["N", 0.6667, 0.1667, 0.2333], ["N", 0.8333, 0.5, 0.2333], ["N", 0.0, 0.8333, 0.2333], ["N", 1.0, 0.3333, 0.2333], ["H", 0.3333, 1.0, 0.2549], ["H", 0.1667, 0.1667, 0.2549], ["H", 0.3333, 0.5, 0.2549], ["H", 0.5, 0.8333, 0.2549], ["H", 0.6667, 0.6667, 0.2549], ["H", 0.6667, 0.1667, 0.2549], ["H", 0.8333, 0.5, 0.2549], ["H", 0.0, 0.8333, 0.2549], ["H", 1.0, 0.3333, 0.2549], ["O", 0.6651, 0.2096, 0.8118], ["Zr", 0.5129, 0.6595, 0.6588], ["Zr", 0.6502, 0.3991, 0.8193], ["Zr", 0.5315, 0.1662, 0.7062], ["Zr", 0.0336, 0.1793, 0.6622], ["O", 0.6847, 0.8306, 0.6346], ["O", 0.5485, 0.0069, 0.8568], ["O", 0.4601, 0.6164, 0.8754], ["O", 0.1257, 0.1516, 0.9032], ["O", 0.0168, 0.7553, 0.8497], ["O", 0.1823, 0.3105, 0.6339], ["Zr", 0.6745, 0.0054, 0.6577], ["O", 0.846, 0.1481, 0.9589], ["O", 0.0697, 0.6677, 0.796], ["Zr", 0.3247, 0.3589, 0.7866], ["Ca", 0.1489, 0.6309, 0.9301], ["Ca", 0.9132, 0.2754, 0.8238], ["O", 0.372, 0.4898, 0.6825], ["O", 0.8595, 0.1768, 0.635], ["Zr", 0.245, 0.4795, 0.7175], ["O", 0.8112, 0.0487, 0.8075], ["O", 0.4433, 0.3314, 0.9088], ["O", 0.8499, 0.9987, 0.6784], ["O", 0.6715, 0.258, 0.9138], ["O", 0.5309, 0.8299, 0.6809], ["Ca", 0.287, 0.7142, 0.7786], ["O", 0.8851, 0.4955, 0.6879], ["O", 0.2878, 0.3532, 0.8616], ["O", 0.3085, 0.157, 0.96], ["O", 0.6901, 0.6927, 0.6856], ["O", 0.8917, 0.212, 0.8743], ["Zr", 0.474, 0.8145, 0.8746], ["O", 0.547, 0.0045, 0.6303], ["Ca", 0.5227, 0.1489, 0.7708], ["O", 0.5608, 0.997, 0.7236], ["O", 0.2118, 0.6465, 0.6915], ["O", 0.0381, 0.8543, 0.6833], ["O", 0.8585, 0.4429, 0.8364], ["Zr", 0.4852, 0.8622, 0.9406], ["O", 0.8018, 0.8191, 0.7775], ["Ca", 0.6026, 0.6439, 0.94], ["O", 0.6215, 0.3338, 0.9639], ["Zr", 0.8329, 0.3592, 0.655], ["Ca", 0.6935, 0.2321, 0.8693], ["Ca", 0.167, 0.9878, 0.7272], ["O", 0.2065, 0.7983, 0.7347], ["O", 0.3004, 0.3828, 0.7441], ["O", 0.9527, 0.5744, 0.8998], ["Zr", 0.9328, 0.7244, 0.7767], ["O", 0.2896, 0.5226, 0.7958], ["O", 0.9708, 0.4852, 0.9598], ["Zr", 0.1387, 0.9707, 0.9343], ["Zr", 0.4925, 0.1999, 0.9341], ["O", 0.1281, 0.2066, 0.794], ["O", 0.8819, 0.0753, 0.7434], ["O", 0.8473, 0.6861, 0.6323], ["Ca", 0.7937, 0.5061, 0.939], ["O", 0.5409, 0.7896, 0.8311], ["O", 0.1277, 0.408, 0.9153], ["O", 0.3414, 0.1617, 0.6324], ["O", 0.2759, 0.6989, 0.8472], ["Ca", 0.6678, 0.6988, 0.8154], ["Zr", 0.8622, 0.8172, 0.661], ["Ca", 0.8678, 0.2564, 0.7237], ["Zr", 0.3784, 0.3265, 0.6596], ["O", 0.3868, 0.6771, 0.7333], ["O", 0.3478, 0.9752, 0.6838], ["O", 0.9666, 0.857, 0.9084], ["O", 0.9979, 0.4766, 0.6303], ["O", 0.0191, 0.9955, 0.6351], ["O", 0.5355, 0.3061, 0.8553], ["Zr", 0.9445, 0.0323, 0.7789], ["Zr", 0.3235, 0.538, 0.839], ["O", 0.1513, 0.8284, 0.9582], ["O", 0.3766, 0.6672, 0.631], ["O", 0.0627, 0.9366, 0.769], ["O", 0.7144, 0.5861, 0.8508], ["O", 0.6809, 0.2979, 0.7318], ["O", 0.4956, 0.0282, 0.9599], ["Zr", 0.6035, 0.9868, 0.8168], ["O", 0.4739, 0.488, 0.8221], ["O", 0.7928, 0.6746, 0.962], ["O", 0.7584, 0.5679, 0.7933], ["O", 0.4372, 0.4776, 0.9637], ["Ca", 0.6997, 0.5043, 0.7122], ["O", 0.6878, 0.3433, 0.6313], ["Zr", 0.0436, 0.6187, 0.7164], ["O", 0.1844, 0.8432, 0.6299], ["Ca", 0.3036, 0.1566, 0.8748], ["O", 0.3493, 0.7917, 0.9073], ["O", 0.3872, 0.1216, 0.7337], ["O", 0.5228, 0.3254, 0.6842], ["Ca", 0.268, 0.3239, 0.9376], ["O", 0.4775, 0.3046, 0.7898], ["Ca", 0.1848, 0.6565, 0.6467], ["Zr", 0.0602, 0.6129, 0.8376], ["O", 0.0559, 0.3176, 0.691], ["O", 0.642, 0.8424, 0.9617], ["O", 0.3209, 0.0418, 0.9115], ["Ca", 0.8898, 0.306, 0.9282], ["O", 0.0205, 0.0145, 0.9609], ["O", 0.901, 0.6529, 0.737], ["O", 0.1081, 0.4335, 0.8455], ["O", 0.0683, 0.4777, 0.7366], ["Ca", 0.8406, 0.9738, 0.9325], ["Zr", 0.8822, 0.6875, 0.8831], ["Zr", 0.5322, 0.4744, 0.875], ["O", 0.6895, 0.581, 0.9042], ["Ca", 0.7, 0.884, 0.7238], ["O", 0.5, 0.4945, 0.6331], ["Zr", 0.0954, 0.2949, 0.8817], ["Zr", 0.3786, 0.8323, 0.7116], ["O", 0.199, 0.1579, 0.6789], ["Zr", 0.2081, 0.9852, 0.6578], ["O", 0.3392, 0.6918, 0.9609], ["O", 0.7179, 0.1811, 0.6807], ["O", 0.6166, 0.875, 0.9074], ["O", 0.4679, 0.9316, 0.7864]]}, "definitions": "The barrier for holes is the channel's valence edge less the insulator's, and that for electrons is the insulator's conduction edge less the channel's. By our own rule, the glass's valence edge passes over one filled level for every 20 anions, which in oxides usually puts it 0.2 to 0.7 eV under the highest, and with nitrogen can put it further. Its conduction edge passes over up to as many empty levels that are spread over fewer than ten atoms.", "run_times": ["r²SCAN and HSE06 on the channel's crystal (4 atoms): 11 s on 16 vCPUs (Intel Xeon).", "melt, quench and vibrations of the glass with PET-MAD, 6 runs (104 atoms): 931 to 984 s each on 4 vCPUs (Intel Xeon).", "r²SCAN relaxation of the glass in the DFT code, 6 runs (104 atoms): 106 to 472 s each on 16 vCPUs (AMD EPYC, Intel Xeon).", "levels of the glass in the DFT code, once with HSE06 and twice with dielectric-dependent PBE0, 6 runs (104 atoms): 231 to 384 s each on 16 vCPUs (AMD EPYC).", "melt and quench of the insulator on the channel with PET-MAD, 10 runs (286 atoms): 710 to 1,575 s each on 16 vCPUs (AMD EPYC, Intel Xeon).", "r²SCAN relaxation of the stack in the DFT code, 10 runs (376 atoms): 304 to 622 s each on 16 vCPUs (AMD EPYC, Intel Xeon)."]}